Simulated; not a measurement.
{"series": "Binding of F⁻, to give Mo(IV) with n × fluoride, at a net charge of +4 − n", "what_changes": "the number of ligands, n", "about": "These values are gathered from the members' own records, and the series may have further members that aren't given here. A pair of members is compared in the methods that have both. The methods disagree on it if two put it in opposite orders, each by more than any stated margin, and it's otherwise too close to tell if one is within that margin. Signs are counted likewise. A percentage is null where the mean size is within the margin. Agreement between methods doesn't show that they're right.", "quantities": [{"quantity": "log₁₀ K of binding, with 12 outer waters", "methods_and_checks": ["Single points in def2-TZVPD and SMD water, with any CCSD(T) in a local approximation (DLPNO) and near its basis limit, on B3LYP-D4's structures and vibrations of the lowest forms that a learned potential proposed, at 25 °C. Any CCSD(T) has ωB97M-V's outer waters. All methods share their arrangements, which scatter by about 6 kJ/mol a solute, so small differences between members may be chance. Against 553 binding constants that were measured, or follow from measured constants, ωB97M-V's values with 12 outer waters were 2.5 powers of ten off on average (50% of their mean size), with a mean error of +1.8. The other methods' average misses were: PBE0-D3(BJ) 3.3, r²SCAN-D4 2.9, CCSD(T) 2.5 (on 131). Between like-charged cases that differ only in the ion or the ligand, the 2741 changes were off by 67% of their measured mean size, and 92% of the 1754 of a power of ten or more had the right sign. Within one oxidation state, the 2708 changes were off by 67% of their measured mean size, and 92% of the 1736 of a power of ten or more had the right sign. The check of ωB97M-V, whose marks were 2 powers of ten, 50% and 85%, was missed."], "members": [{"member": "n = 5", "note": "[MoF₄(H₂O)₂] + F⁻ ⇌ [MoF₅(H₂O)]⁻ + H₂O. Its record lists a doubt.", "ωB97M-V": 1.1, "PBE0-D3(BJ)": 0.9, "r²SCAN-D4": 0.6}, {"member": "n = 6", "note": "[MoF₅(H₂O)]⁻ + F⁻ ⇌ [MoF₆]²⁻ + H₂O.", "ωB97M-V": -0.7, "PBE0-D3(BJ)": -2.1, "r²SCAN-D4": -1.9}], "agreement": {"margin": 0.5, "all methods": {"on_each_member's_sign": {"agree": 2, "disagree": 0}, "on_each_pair's_order": {"agree": 1, "disagree": 0}}, "PBE0-D3(BJ) against ωB97M-V": {"on_each_member's_sign": {"agree": 2, "disagree": 0}, "on_each_pair's_order": {"agree": 1, "disagree": 0}, "mean_difference": -0.8, "mean_absolute_difference_as_percent_of_the_mean_size": 88.9, "mean_absolute_difference_in_changes_between_members_as_percent_of_their_mean_size": 66.7}, "r²SCAN-D4 against ωB97M-V": {"on_each_member's_sign": {"agree": 2, "disagree": 0}, "on_each_pair's_order": {"agree": 1, "disagree": 0}, "mean_difference": -0.85, "mean_absolute_difference_as_percent_of_the_mean_size": 94.4, "mean_absolute_difference_in_changes_between_members_as_percent_of_their_mean_size": 38.9}}}, {"quantity": "log₁₀ K of binding, with no outer waters", "methods_and_checks": ["Single points in def2-TZVPD and SMD water, with any CCSD(T) in a local approximation (DLPNO) and near its basis limit, on B3LYP-D4's structures and vibrations of the lowest forms that a learned potential proposed, at 25 °C. Each species' form was chosen by ωB97M-V, allowing for outer waters, and so needn't be its lowest without them, or in another method. Against 553 binding constants that were measured, or follow from measured constants, ωB97M-V's values with no outer waters were 9.3 powers of ten off on average (185% of their mean size), with a mean error of +9.3. The other methods' average misses were: PBE0-D3(BJ) 10.0, r²SCAN-D4 10.1, LC-ωPBE-D3(BJ) 10.4, CCSD(T) 9.1 (on 188). Between like-charged cases that differ only in the ion or the ligand, the 2741 changes were off by 121% of their measured mean size, and 93% of the 1754 of a power of ten or more had the right sign. Within one oxidation state, the 2708 changes were off by 120% of their measured mean size, and 93% of the 1736 of a power of ten or more had the right sign. The check of ωB97M-V, whose marks were 2 powers of ten, 50% and 85%, was missed."], "members": [{"member": "n = 5", "note": "[MoF₄(H₂O)₂] + F⁻ ⇌ [MoF₅(H₂O)]⁻ + H₂O. Its record lists a doubt.", "ωB97M-V": 18.8, "PBE0-D3(BJ)": 18.7, "r²SCAN-D4": 19.7, "LC-ωPBE-D3(BJ)": 18.1}, {"member": "n = 6", "note": "[MoF₅(H₂O)]⁻ + F⁻ ⇌ [MoF₆]²⁻ + H₂O.", "ωB97M-V": 14.5, "PBE0-D3(BJ)": 14.3, "r²SCAN-D4": 14.9, "LC-ωPBE-D3(BJ)": 13.8}], "agreement": {"margin": 0.5, "all methods": {"on_each_member's_sign": {"agree": 2, "disagree": 0}, "on_each_pair's_order": {"agree": 1, "disagree": 0}}, "PBE0-D3(BJ) against ωB97M-V": {"on_each_member's_sign": {"agree": 2, "disagree": 0}, "on_each_pair's_order": {"agree": 1, "disagree": 0}, "mean_difference": -0.15, "mean_absolute_difference_as_percent_of_the_mean_size": 0.9, "mean_absolute_difference_in_changes_between_members_as_percent_of_their_mean_size": 2.3}, "r²SCAN-D4 against ωB97M-V": {"on_each_member's_sign": {"agree": 2, "disagree": 0}, "on_each_pair's_order": {"agree": 1, "disagree": 0}, "mean_difference": 0.65, "mean_absolute_difference_as_percent_of_the_mean_size": 3.9, "mean_absolute_difference_in_changes_between_members_as_percent_of_their_mean_size": 11.6}, "LC-ωPBE-D3(BJ) against ωB97M-V": {"on_each_member's_sign": {"agree": 2, "disagree": 0}, "on_each_pair's_order": {"agree": 1, "disagree": 0}, "mean_difference": -0.7, "mean_absolute_difference_as_percent_of_the_mean_size": 4.2, "mean_absolute_difference_in_changes_between_members_as_percent_of_their_mean_size": 0.0}}}, {"quantity": "the product's shortest bond from the centre to that ligand, in Å", "methods_and_checks": ["B3LYP-D4 in C-PCM water, with no outer waters. Each species' form was chosen by ωB97M-V, allowing for outer waters, and so needn't be its lowest without them, or in another method."], "members": [{"member": "n = 5", "note": "In [MoF₅(H₂O)]⁻.", "B3LYP-D4": 1.94}, {"member": "n = 6", "note": "In [MoF₆]²⁻.", "B3LYP-D4": 1.975}]}]}